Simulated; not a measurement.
{"formula": "SrAl4Te7", "space_group": "Pmn2_1", "property": "band gap under pressure", "method": {"name": "r²SCAN+rVV10, from cells of slightly less and more volume with the shape and atoms relaxed, at 0 K", "program": "dft", "known_error": "In our tests of r²SCAN on nine mostly stiff crystals without moments, the gap's dE/d ln V was on average 1.0 eV from the measured one and its dE/dP 7 meV per GPa, though a soft crystal's error per GPa can be many times that."}, "notes": ["The slopes leave out spin–orbit coupling, which can change them.", "The remaining notes are on the crystal's structure and ground state.", "The gap in r²SCAN+rVV10 is typically 20 to 30% too narrow, by our tests.", "With spin–orbit coupling a gap in r²SCAN+rVV10 is usually too narrow, so it needn't be nearer the real one than the gap without."], "caution": "The crystal's structure or ground state is in some doubt; see the notes after the results.", "values": {"gap_slope_with_pressure_meV_per_GPa": -240, "gap_slope_with_log_volume_eV": 4.31, "least_direct_gap_slope_with_log_volume_eV": 4.26, "hydrostatic_bulk_modulus_GPa": 18.0}, "structure": {"cell": {"a": 16.875, "b": 7.064, "c": 6.846}, "sites": [["Sr", "2a", 0, 0.0955, 0], ["Al", "4b", 0.1214, 0.6552, 0.2555], ["Al", "4b", 0.2504, 0.831, 0.7674], ["Te", "2a", 0, 0.8342, 0.4036], ["Te", "4b", 0.1137, 0.701, 0.8781], ["Te", "4b", 0.1138, 0.3051, 0.3718], ["Te", "4b", 0.2432, 0.1911, 0.8773]], "relaxed_in": "r²SCAN+rVV10", "starting_structure": "a guess, made by putting other elements into a known structure and scaling its cell"}, "ground_state": {"method": "r²SCAN+rVV10", "program": "dft", "energy_above_hull_meV_per_atom": 57, "band_gap_eV": 2.05, "band_gap_with_spin_orbit_eV": 1.91, "magnetic_order": "none"}, "notes_on_the_results": {"notes": ["With 2% less and more volume (steps of 0.02 in ln V), and the shape and atoms relaxed, the pressure changes by +0.38 and −0.34 GPa, which is a bulk modulus of 18.0 GPa. Each 1% of volume changes a by 0.33%, b by 0.29% and c by 0.38%.", "The r²SCAN+rVV10 gap changes by −86 meV when squeezed and by +86 meV when stretched, so dE/d ln V is 4.31 eV and dE/dP is −239.6 meV per GPa.", "The least direct gap changes by −85 meV when squeezed and by +86 meV when stretched, so its dE/d ln V is 4.26 eV and its dE/dP is −236.8 meV per GPa.", "The remaining notes are on the crystal's structure and ground state.", "The ground state's band edges weren't searched for again with spin–orbit coupling, so its gap with that may be too wide."]}, "run_times": {"this_property": ["r²SCAN+rVV10 relaxation in a fixed cell, 8 runs (24 atoms, 60 k-points): from 32 s (3 steps) to 2.5 min (4 steps) on 16 vCPUs, summing to 8.7 min.", "r²SCAN+rVV10 single point with band energies, 3 runs (24 atoms, bands at 24 k-points): from 15 s (12 k-points) to 33 s (18 k-points) on 16 vCPUs, summing to 75 s.", "Together these used 2.7 vCPU-hours."]}}